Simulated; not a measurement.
{"formula": "HoNiSb", "space_group": "F-43m", "property": "the gap and the moments in a hybrid functional", "method": {"name": "a repeat of a hybrid functional, starting from the crystal as relaxed in r²SCAN", "program": "VASP 6.6.1", "settings": {"hybrid": "HSE06"}, "the_first_calculation_was_run_in": "HSE06", "as_run": ["HSE06 couldn't be repeated in VASP. The electrons did not reach self-consistency."], "the_first_calculation_in_general": "Bands and any moments are made self-consistent in the hybrid from the ground state's magnetic order, with atoms held and without spin–orbit coupling. The less a crystal screens, the more exact exchange it needs. In our tests against 125 nonmagnetic solids' measured gaps, HSE06 was mostly nearer where PBE0 gave under 5 eV, which averaged 0.5 too wide. PBE0 was nearer above. Beyond 6.5 eV both fell short. Our DFT code gives the levels and the moments, and our own scripts find the band edges among them.", "caveats": ["Our PAW files hold the 4f electrons of Ho in the core, as those of a trivalent ion, so its 4f moments and levels are left out unless a method treats that shell by name."]}, "structure": {"cell": {"a": 6.286}, "sites": [["Ho", "4a", 0, 0, 0], ["Ni", "4c", 0.25, 0.25, 0.25], ["Sb", "4b", 0.5, 0.5, 0.5]], "relaxed_in": "r²SCAN", "starting_structure": "a measured one from the Crystallography Open Database"}, "values": {}, "notes_on_the_results": {"notes": ["HSE06 couldn't be repeated in VASP. The electrons did not reach self-consistency."]}, "run_times": {"this_calculation": ["VASP, HSE06 single point with band energies and its r²SCAN start, with its SCF unconverged, 2 runs (3 atoms, 4×4×4 k-mesh, bands at 3 k-points, light settings): 7.3 to 11 min each on 16 vCPUs."]}}